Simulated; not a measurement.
{"formula": "K2Si4O9", "space_group": "P-1", "property": "spin–orbit splittings at the band edges", "method": {"name": "r²SCAN with spin–orbit coupling", "program": "dft", "known_error": "In our tests on 11 semiconductors with no atom heavier than tellurium, r²SCAN's split-off energies were typically 5% under the measured ones (in Carrier and Wei, arXiv:cond-mat/0403409), while its gaps are usually too narrow, and its spin splittings have had only one test against measurement (Sakano et al., arXiv:1205.3005)."}, "notes": ["The bands, and so the gap, were made self-consistent with spin–orbit coupling, with no atom moved.", "The crystal has an inversion, which with time reversal keeps every level twofold, so no band's spins are split.", "Coordinates of k are in the reciprocal axes of the conventional cell.", "The remaining notes are on the crystal's structure and ground state.", "The gap in r²SCAN is typically 20 to 30% too narrow, by our tests."], "structure": {"cell": {"a": 4.936, "b": 8.368, "c": 12.13, "alpha": 70.93, "beta": 89.74, "gamma": 89.05}, "sites": [["K", "2i", 0.2364, 0.4348, 0.1385], ["K", "2i", 0.2576, 0.9127, 0.6524], ["Si", "2i", 0.2048, 0.9418, 0.1459], ["Si", "2i", 0.2098, 0.6991, 0.3993], ["Si", "2i", 0.2842, 0.3174, 0.4462], ["Si", "2i", 0.2945, 0.8302, 0.9373], ["O", "2i", 0.0996, 0.2713, 0.5662], ["O", "2i", 0.1076, 0.9942, 0.86], ["O", "2i", 0.2317, 0.2052, 0.368], ["O", "2i", 0.2425, 0.8074, 0.0761], ["O", "2i", 0.2424, 0.5206, 0.3757], ["O", "2i", 0.2485, 0.6649, 0.9073], ["O", "2i", 0.2858, 0.8495, 0.2812], ["O", "2i", 0.3924, 0.1046, 0.0923], ["O", "2i", 0.4022, 0.7096, 0.5039]], "relaxed_in": "r²SCAN", "starting_structure": "a calculated one from the Materials Project"}, "values": {"r²SCAN_gap_without_the_coupling_eV": 5.2, "r²SCAN_gap_with_the_coupling_eV": 5.2, "valence_top_at": "zone-boundary point k = (0, 0.5, 0.5)", "conduction_bottom_at": "Γ", "valence_spin_splitting_meV": 0, "valence_spin_splitting_coefficient_α_eV_Å": 0, "conduction_spin_splitting_meV": 0, "conduction_spin_splitting_coefficient_α_eV_Å": 0}, "ground_state": {"method": "r²SCAN", "program": "dft", "energy_above_hull_meV_per_atom": 0, "magnetic_order": "none"}, "notes_on_the_results": {"notes": ["Without the coupling, neither edge is a threefold level that lies clear of the other bands, so no split-off energy is given."]}, "run_times": {"this_property": ["r²SCAN+SOC single point with band energies (30 atoms, 24 k-points, with a search for the band edges over many further k-points): 29 s on 16 vCPUs (AMD EPYC)."]}}